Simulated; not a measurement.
{"formula": "Fe3Sn2S2", "space_group": "R-3m", "property": "electric field gradients and quadrupole couplings", "method": {"name": "r²SCAN", "program": "dft", "known_error": "In our tests on 74 crystals, none a known magnet or with a U, 83 quadrupole couplings lay typically 10% from the measured ones, but small ones can be far off, and in four salts with nearly degenerate d orbitals Fe's Mössbauer splittings were mostly 1.6 to 3 times too large."}, "notes": ["The gradients are for atoms at rest. Vzz is the tensor's principal value of largest size. A coupling is the size of eQVzz/h, for the isotope's tabulated quadrupole moment Q (Stone, IAEA, INDC(NDS)-0833, 2021). A site's number counts its element's sites in the structure's order.", "Spin–orbit coupling is left out, which can move the gradients at and beside Sn. In our tests it moved some heavy elements' by next to nothing, and Bi's in Bi₂Se₃ by over half.", "The gradients are those of the magnetic state, whose order, uneven filling of the orbitals or slight distortion can give a site a gradient or an asymmetry that the structure's symmetry forbids. Where it makes a site's atoms differ, the largest is given. An NQR line leaves out the hyperfine field of that order, which would split it.", "The remaining notes are on the crystal's structure and ground state.", "r²SCAN can give a metal moments that are too large, or that the real one lacks, and can choose the wrong order.", "r²SCAN puts the magnetic metals Cr, Fe and Co too low in energy beside many of their compounds, so this crystal's energy above the hull may be too high."], "caution": "Some of these results are doubtful; see the notes after them.", "values": {"sites": {"Fe": {"Vzz_1e21_V_per_m2": 6.03, "asymmetry": 0.45}, "Sn1": {"Vzz_1e21_V_per_m2": -29.1, "asymmetry": 0.0}, "Sn2": {"Vzz_1e21_V_per_m2": 39.1, "asymmetry": 0.0}, "S": {"Vzz_1e21_V_per_m2": 0.34, "asymmetry": 0.0, "Vzz_axis": "along c", "isotope": "33S", "quadrupole_coupling_size_MHz": 0.568, "highest_NQR_line_MHz": 0.284}}}, "structure": {"cell": {"a": 5.5, "c": 13.636}, "sites": [["Fe", "9d", 0.5, 0, 0.5], ["Sn", "3a", 0, 0, 0], ["Sn", "3b", 0, 0, 0.5], ["S", "6c", 0, 0, 0.2839]], "relaxed_in": "r²SCAN", "starting_structure": "a calculated one from the Alexandria database"}, "ground_state": {"method": "r²SCAN", "program": "dft", "energy_above_hull_meV_per_atom": 111, "magnetic_order": "ferromagnetic"}, "notes_on_the_results": {"notes": ["By Löwdin's projections, S's p orbital along the axis of Vzz holds 1.53 electrons, and the two across it 1.54 each on average. These counts move charge from anions to cations, so they compare only between sites with like neighbours, and to about 0.03 electron. In our tests an imbalance of under 0.2 electron followed the gradient poorly.", "At Fe, Sn1 and Sn2, a coarser mesh of k-points may change the gradient by up to a quarter, or by 0.04 × 10²¹ V/m² where it is small."]}, "run_times": {"this_property": ["r²SCAN single point with electric field gradients, 2 runs (7 atoms, spin-polarised): 41 s (12×12×12 k-mesh) and 62 s (15×15×15 k-mesh) on 16 vCPUs (AMD EPYC).", "r²SCAN single point (7 atoms, 9×9×9 k-mesh, spin-polarised): 73 s on 4 vCPUs (AMD EPYC).", "Together these used 32 vCPU-minutes."]}}